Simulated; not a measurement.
{"title": "an adsorbed ReO₃ taking Cl from the terrace, and leaving as ReO₃Cl, on Re(0001) with 6 Cl on the cell's terrace", "sort": "a metal adatom's uptake of a ligand, and its desorption", "process": "chemical etching, by neutral molecules or atoms in a vacuum, with no ions, light or solvent", "equation": "*ReO₃ + *Cl → ReO₃Cl(g)", "notation": "A star marks an atom or group that is bound to the metal, and (g) one molecule in the gas. The adatom is written with every ligand that touches it, whether or not that also touches the terrace.", "surface": "Re(0001), with one Re adatom as *ReO₃, and 6 further Cl on the terrace in each cell (5.7 per nm²). A learned potential relaxed 240 arrangements, and DFT 3 of the lowest that have just those ligands on the adatom, a further Cl near it and a whole terrace. The lowest that kept those ligands and the terrace in DFT began the search for paths. But the energies count from a form that r²SCAN+rVV10 puts about 0.26 eV lower. It came from a later check, which compared the minima that DFT had already met with any new ones that a learned potential proposed and DFT relaxed, with the further Cl at any distance. Another may be lower still.", "series": [{"series": "A metal's adatom takes a ligand from the terrace and desorbs (the element that it takes: Cl; the atoms of that element that it already has: 0; its other ligands, which are O atoms: 3; the atoms of that element on the cell's terrace: 6)", "what_changes": "the metal and its face", "here": "Re on Re(0001)"}, {"series": "A metal's adatom takes a ligand from the terrace and desorbs (the metal and its face: Re on Re(0001); the element that it takes: Cl; the atoms of that element that it already has: 0; its other ligands, which are O atoms: 3)", "what_changes": "the atoms of that element on the cell's terrace", "here": 6}], "method": {"slab": "The slab was cut from the bulk crystal, with 4 atomic layers. The lowest 2 are held at the bulk's places. For this record DFT relaxed all but the 32 held atoms of the slab's 74 (Re₆₅O₃Cl₆), in a periodic cell of 11.01 by 11.01 Å at 120° (1.05 nm²) that is 25 Å high.", "dft": "Plane-wave PAW DFT, with a cutoff of 540 eV (around which the plane waves fade out), a 3×3 mesh of k-points centred on Γ, Gaussian smearing of 0.2 eV and a dipole correction. Each gas is one molecule in a box, at the same cutoff. Structures were converged on r²SCAN+rVV10's own forces, to 0.03 eV/Å unless a doubt says otherwise, by our optimiser, in which a learned potential only chooses the next point. Each energy is then a single point with a search for lower electronic states, magnetic ones included. The values in rev-vdW-DF2 and RPBE are such single points on r²SCAN+rVV10's structures, and not those methods' own minima or saddles. RPBE has no dispersion term, so can put a state that dispersion binds, as it does a large adsorbed molecule, far too high.", "search": "Paths were searched with the potential PET-MAD (PET-MAD-S 1.6, learned from r²SCAN without spin), with D3(BJ) added. From 8 choices of reacting atoms it relaxed 392 poses with the bonds half made, tried to climb from 30 of them to saddles, and drove the bonds from 40 other starts, and found 48 paths, repeats included. The choices were of these sorts: with Cl pulled along the terrace; with Cl pulled off the terrace. One of the lowest paths was then tried in DFT. Each saddle has a negative curvature in DFT, and was followed down on both sides. A lower path, or another reaction altogether, may exist. Beside those counts, a second search from 64 new starts, with another learned potential, offered DFT two further paths. A further search with the first potential set a terrace's Cl down all around the group, and pulled it in from 8 places where it came to rest. The path that is given came from this last search, and the count of DFT's tries is of its paths alone. The path leaves out a move of over 1 Å on the terrace. So a learned potential tried 369 hops, turns and uptakes, in search of a whole route, with any minima that the terrace's symmetry or an exchange of like atoms relates taken as one. DFT sized 2 routes, by a few steps of relaxation at new minima, and across the proposed modes of new saddles.", "zero_point_terms": "They are harmonic, from the vibrations of 9 atoms at and around the reacting bonds, with all the others held.", "warnings": "The optimiser's points go through the program's interface for dynamics, which can warn of a trajectory's energy whenever the search jumps to an unrelated structure. A real change of electronic state at a given structure shows against its single point, and is then listed as a doubt."}, "known_errors": ["This sort of step hasn't been checked against measurements. In a related check of 14 measured bonds of H, O, Cl and I atoms to metals, r²SCAN+rVV10 overbound by a mean 12% (28% in the four with a halogen), where RPBE erred by 5%.", "In 25 such steps whose site and path were searched again, from other seeds and harder, the barrier moved by a mean 0.09 eV (16%). It fell by 0.1 to 0.2 eV in four, and rose by 0.1 to 0.5 eV in six. ", "Energies are electronic ones, extrapolated to no smearing, with no zero-point, thermal or entropy terms and no spin–orbit coupling. They hold for this slab and coverage, and the slab's size wasn't varied for this case.", "The adatom stands for one that a step edge, an ion or earlier etching has supplied, and the cost of making it isn't included. Real metals often etch through a thicker reacted layer, or as dimers and trimers, which weren't calculated."], "reacting_bonds": {"mechanism_searched": "The adatom binds one more Cl, which may also stay bound to the terrace. The path ends at the adsorbed ReO₃Cl, if that has a minimum, and the desorption is then given only as an energy.", "bonds_to_form": ["Re65–Cl71"]}, "outcome": "Two saddles were found on the path. The step's largest rise is from the surface before the step to the products apart. The barrier counts from before a move of 4.9 Å to the path's start, whose own saddle wasn't located. At the path's end the new ligand is clear of the terrace. ", "values": [{"quantity": "barrier", "definition": "The energy of saddle 2 less that of the surface before the step. It's the path's largest rise from a minimum to a later saddle. The path itself starts 0.52 eV above the latter, and no saddle between those two was converged.", "eV": {"r²SCAN+rVV10": 1.71, "rev-vdW-DF2": 1.47, "RPBE": 1.42}, "agreement": "The slab's 2 methods with dispersion span 0.24 eV, or 14% of r²SCAN+rVV10's value.", "zero_point_term_to_add_eV": {"r²SCAN+rVV10": -0.02}}, {"quantity": "reverse barrier", "definition": "The energy of saddle 2 less that of the path's end. It's the largest such rise on the way back from the path's end, from a minimum that has the new bond, and before any clearly lower one that lacks it.", "eV": {"r²SCAN+rVV10": 0.64, "rev-vdW-DF2": 0.58, "RPBE": 0.87}, "agreement": "The slab's 2 methods with dispersion span 0.06 eV, or 9% of r²SCAN+rVV10's value.", "zero_point_term_to_add_eV": {"r²SCAN+rVV10": -0.01}}, {"quantity": "largest rise", "definition": "Each method's own largest rise from one state to a later one, between the reactants and the products, among the states that it calculated. In r²SCAN+rVV10 it's from the surface before the step to the products apart.", "eV": {"r²SCAN+rVV10": 4.35, "rev-vdW-DF2": 3.64, "RPBE": 1.79}, "agreement": "The slab's 2 methods with dispersion span 0.71 eV, or 16% of r²SCAN+rVV10's value.", "zero_point_term_to_add_eV": {"r²SCAN+rVV10": -0.02}}, {"quantity": "reaction energy", "definition": "The energy of the products apart less that of the surface before the step. It's negative where the step releases energy. The surface after is the lowest of 4 relaxed forms.", "eV": {"r²SCAN+rVV10": 4.35, "rev-vdW-DF2": 3.64, "RPBE": 1.79}, "agreement": "The slab's 2 methods with dispersion agree on the sign, and span 0.71 eV, or 16% of r²SCAN+rVV10's value. RPBE, without dispersion, has the same sign as r²SCAN+rVV10.", "zero_point_term_to_add_eV": {"r²SCAN+rVV10": -0.02}}, {"quantity": "reaction energy before anything leaves", "definition": "The energy of the path's end less that of the surface before the step. The path's end may not be the adsorbed product's lowest form.", "eV": {"r²SCAN+rVV10": 1.07, "rev-vdW-DF2": 0.89}, "zero_point_term_to_add_eV": {"r²SCAN+rVV10": -0.01}}, {"quantity": "desorption energy of what leaves", "definition": "The energy of the products apart less that of the path's end. It includes the surface's relaxation afterwards, and no barrier to it was searched for. The path's end may not be the adsorbed product's lowest form.", "eV": {"r²SCAN+rVV10": 3.28, "rev-vdW-DF2": 2.75, "RPBE": 1.23}, "agreement": "The slab's 2 methods with dispersion agree on the sign, and span 0.53 eV, or 16% of r²SCAN+rVV10's value. RPBE, without dispersion, has the same sign as r²SCAN+rVV10.", "zero_point_term_to_add_eV": {"r²SCAN+rVV10": -0.01}}], "rate_constants": {"about": "log₁₀ of rates in s⁻¹ over one saddle at one site, by harmonic transition-state theory. Each takes its method's energies, and r²SCAN+rVV10's quantum vibrations of the atoms that the zero-point terms cover, with those under 50 cm⁻¹ raised to that. The spread is that of the methods with dispersion. It isn't the whole error, since tunnelling, other paths, anharmonic motion and the other atoms' entropy are left out. None is given where a barrier is too low for the theory, or from a molecule that the method binds by under 3kT. They haven't been checked against measurements, and aren't rates of growth or etching.", "tables": [{"of": "From the surface before the step over saddle 2. The products lie above this saddle, so the whole step can be far slower.", "rates": [{"celsius": 25, "log10_per_second": {"r²SCAN+rVV10": -16.2, "rev-vdW-DF2": -12.1, "RPBE": -11.4}, "spread_in_decades": 4.1}, {"celsius": 250, "log10_per_second": {"r²SCAN+rVV10": -3.9, "rev-vdW-DF2": -1.5, "RPBE": -1.1}, "spread_in_decades": 2.4}, {"celsius": 600, "log10_per_second": {"r²SCAN+rVV10": 2.7, "rev-vdW-DF2": 4.1, "RPBE": 4.4}, "spread_in_decades": 1.4}]}, {"of": "Backwards from the path's end over saddle 2.", "rates": [{"celsius": 25, "log10_per_second": {"r²SCAN+rVV10": 1.4, "rev-vdW-DF2": 2.3, "RPBE": -2.5}, "spread_in_decades": 0.9}, {"celsius": 250, "log10_per_second": {"r²SCAN+rVV10": 6.0, "rev-vdW-DF2": 6.5, "RPBE": 3.8}, "spread_in_decades": 0.5}, {"celsius": 600, "log10_per_second": {"r²SCAN+rVV10": 8.4, "rev-vdW-DF2": 8.7, "RPBE": 7.1}, "spread_in_decades": 0.3}]}]}, "notes": ["In the surface after the step the other adsorbed Cl atoms are in the lowest arrangement that was relaxed for this record, so the energies to the gas include their rearranging.", "A separate search found no form of the adsorbed product that lies more than 0.05 eV below the path's end in r²SCAN+rVV10."], "states": {"about": "All of these are r²SCAN+rVV10's, unless a key names another method. An atom's number is its place in the cell, and a bonded neighbour is any atom within about 1.3 times the sum of the covalent radii, which at a saddle can be a mere contact. Energies count from the surface before the step, with any arriving gas far away. An imaginary wavenumber is from DFT's curvature along a direction that the optimiser's model gave, so its size is a lower limit. Where a molecule has no bound empty level, its LUMO is a state of its box. A d band's centre is taken from 10 eV below the Fermi level to 5 eV above. The dipole is the whole cell's, and is positive where its positive end is on top.", "in_order": [{"state": "the surface before the step", "is": "a minimum", "energy_eV": 0.0, "lengths_Å": {"Re65–Cl71": 4.12}, "bonded_neighbours_Å": {"Re65": "O66 1.71, O67 1.79, O68 1.79, Re54 2.53, Re50 2.83, Re55 2.83", "Cl71": "Re58 2.51, Re57 2.51, Re53 2.51"}, "bader_charges_e": {"Re65": 1.9, "Cl71": -0.5}, "work_function_eV": 5.14, "d_band_centres_from_the_fermi_level_eV": {"Re65": -1.18}, "dipole_e_Å": 0.08}, {"state": "the path's start", "is": "a minimum", "energy_eV": 0.52, "lengths_Å": {"Re65–Cl71": 4.49}, "other_bonds_since_the_reactants": "Re51–Cl71, Re53–Cl74, Re56–Cl74, Re58–Cl70, Re61–Cl69 and Re63–Cl71 formed, and Re51–Cl74, Re52–Cl69, Re53–Cl71, Re57–Cl71, Re58–Cl71, Re61–Cl70 and Re63–Cl74 parted"}, {"state": "saddle 1", "is": "a saddle", "energy_eV": 0.74, "lengths_Å": {"Re65–Cl71": 4.29}, "imaginary_wavenumber_per_cm": 160, "bonded_neighbours_Å": {"Re65": "O66 1.74, O67 1.80, O68 1.81, Re54 2.57, Re50 2.65, Re55 2.67", "Cl71": "Re51 2.47, Re63 2.49"}, "bader_charges_e": {"Re65": 1.77, "Cl71": -0.51}, "work_function_eV": 5.16, "dipole_e_Å": 0.06, "other_bonds_since_the_reactants": "Re51–Cl71, Re53–Cl74, Re56–Cl74, Re58–Cl70, Re61–Cl69 and Re63–Cl71 formed, and Re51–Cl74, Re52–Cl69, Re53–Cl71, Re57–Cl71, Re58–Cl71, Re61–Cl70 and Re63–Cl74 parted"}, {"state": "intermediate 1", "is": "a minimum", "energy_eV": 0.49, "lengths_Å": {"Re65–Cl71": 4.2}, "other_bonds_since_the_reactants": "Re51–Cl71, Re53–Cl74, Re54–O66, Re56–Cl74, Re58–Cl70, Re61–Cl69 and Re63–Cl71 formed, and Re51–Cl74, Re52–Cl69, Re53–Cl71, Re57–Cl71, Re58–Cl71, Re61–Cl70 and Re63–Cl74 parted"}, {"state": "saddle 2", "is": "a saddle", "energy_eV": 1.71, "lengths_Å": {"Re65–Cl71": 2.41}, "imaginary_wavenumber_per_cm": 69, "bonded_neighbours_Å": {"Re65": "O66 1.80, O67 1.88, O68 1.88, Cl71 2.41, Re50 2.51, Re55 2.52, Re54 2.78", "Cl71": "Re65 2.41"}, "bader_charges_e": {"Re65": 1.75}, "work_function_eV": 5.46, "dipole_e_Å": -0.11, "other_bonds_since_the_reactants": "Re53–Cl74, Re54–O66, Re56–Cl74, Re58–Cl70 and Re61–Cl69 formed, and Re51–Cl74, Re52–Cl69, Re53–Cl71, Re57–Cl71, Re58–Cl71, Re61–Cl70 and Re63–Cl74 parted"}, {"state": "the path's end", "is": "a minimum", "energy_eV": 1.07, "lengths_Å": {"Re65–Cl71": 2.34}, "bonded_neighbours_Å": {"Re65": "O67 1.81, O68 1.83, O66 1.84, Cl71 2.34, Re54 2.61, Re50 2.62, Re55 2.68", "Cl71": "Re65 2.34"}, "bader_charges_e": {"Re65": 1.91, "Cl71": -0.51}, "work_function_eV": 5.88, "dipole_e_Å": -0.36, "other_bonds_since_the_reactants": "Re53–Cl74, Re54–O66, Re56–Cl74, Re58–Cl70 and Re61–Cl69 formed, and Re51–Cl74, Re52–Cl69, Re53–Cl71, Re57–Cl71, Re58–Cl71, Re61–Cl70 and Re63–Cl74 parted"}, {"state": "the surface after the step", "is": "a minimum", "work_function_eV": 4.67, "dipole_e_Å": 0.37}, {"state": "the leaving gas", "is": "a molecule of ReO₃Cl", "lengths_Å": {"Re65–Cl71": 2.22}, "bonded_neighbours_Å": {"Re65": "O67 1.70, O68 1.70, O66 1.70, Cl71 2.22", "Cl71": "Re65 2.22"}, "bader_charges_e": {"Re65": 2.75, "Cl71": -0.42}, "homo_lumo_gap_eV": {"r²SCAN+rVV10": 4.66}}]}, "structures": {"about": "Positions in Å of the reacting groups and the atoms that hold them, with the vacuum along +z. The minima and saddles are r²SCAN+rVV10's. The slab is periodic in its plane, so two bonded atoms may be printed a cell apart.", "the path's start": "Re50 -0.07 3.21 12.71; Re51 -1.39 5.54 12.57; Re54 2.81 3.16 12.67; Re55 1.40 5.61 12.65; Re63 -4.03 5.55 12.80; Re65 1.67 3.79 14.84; O66 2.67 3.11 16.04; O67 1.58 5.58 14.78; O68 -0.02 3.16 14.76; Cl71 -2.50 5.43 14.77", "saddle 1": "Re50 -0.08 3.18 12.73; Re51 -1.39 5.54 12.56; Re54 2.84 3.14 12.67; Re55 1.40 5.64 12.71; Re63 -4.03 5.55 12.80; Re65 1.50 3.89 14.73; O66 2.87 3.06 15.40; O67 1.45 5.69 14.83; O68 -0.14 3.12 14.80; Cl71 -2.50 5.43 14.76", "saddle 2": "Re50 -0.12 3.16 12.77; Re51 -1.36 5.54 12.57; Re54 2.80 3.14 12.75; Re55 1.41 5.64 12.75; Re63 -4.07 5.58 12.59; Re65 1.11 4.12 14.74; O66 2.62 3.14 14.83; O67 1.82 5.86 14.70; O68 -0.27 2.84 14.72; Cl71 -0.62 5.29 15.95", "the path's end": "Re50 -0.09 3.19 12.76; Re51 -1.37 5.54 12.52; Re54 2.84 3.14 12.75; Re55 1.40 5.61 12.72; Re63 -4.08 5.58 12.59; Re65 1.41 3.91 14.79; O66 2.98 2.97 14.78; O67 1.45 5.72 14.79; O68 -0.23 3.08 14.79; Cl71 1.43 3.83 17.13"}, "run_times": ["search for an adatom's site with the learned potential PET-MAD and D3(BJ), 2 runs (74 atoms): 927 to 935 s each on 16 vCPUs (AMD EPYC).", "r²SCAN+rVV10 relaxation, with the learned potential PET-MAD choosing the steps, 17 runs (69 to 74 atoms): 139 to 566 s each on 16 vCPUs (AMD EPYC, AMD EPYC 9755, Intel Xeon, Intel Xeon 6975P-C).", "r²SCAN+rVV10 single point, with a search for lower electronic states, 26 runs (69 to 74 atoms): 509 to 1,443 s each on 16 vCPUs (AMD EPYC, AMD EPYC 9755, Intel Xeon).", "r²SCAN+rVV10 relaxations of a molecule in the DFT code, from several shapes and spins (5 atoms): 430 s on 8 vCPUs (Intel Xeon).", "starts for a second search with the learned potential PET-MAD and D3(BJ), 2 runs (74 atoms): 237 to 268 s each on 8 vCPUs (AMD EPYC).", "searches for saddles and their ends with a learned potential, and not DFT, 9 runs (74 atoms): 25 to 140 s each on one shared H100.", "single points on a second search's paths with the learned potential PET-MAD and D3(BJ), 2 runs (74 atoms): 66 to 67 s each on 4 vCPUs (AMD EPYC).", "search for the step's paths with the learned potential PET-MAD and D3(BJ), 2 runs (74 atoms): 1,144 to 2,979 s each on 16 vCPUs (AMD EPYC).", "r²SCAN+rVV10 search for saddles and their ends in the DFT code, with the learned potential PET-MAD choosing the steps, 2 runs (74 atoms): 4,436 to 31,546 s each on 16 vCPUs (Intel Xeon, Intel Xeon 6975P-C).", "relaxations with the learned potential PET-MAD and D3(BJ) (69 atoms): 470 s on 8 vCPUs (AMD EPYC).", "r²SCAN+rVV10 relaxation of a molecule in the DFT code, with the learned potential PET-MAD choosing the steps, 2 runs (5 atoms): 60 to 79 s each on 8 vCPUs (Intel Xeon).", "r²SCAN+rVV10 single point of a molecule in the DFT code, with a search for lower electronic states, 2 runs (5 atoms): 74 to 120 s each on 8 vCPUs (Intel Xeon).", "rev-vdW-DF2 single point of a molecule in the DFT code, with a search for lower electronic states (5 atoms): 48 s on 8 vCPUs (Intel Xeon).", "RPBE single point of a molecule in the DFT code, with a search for lower electronic states (5 atoms): 26 s on 8 vCPUs (Intel Xeon).", "rev-vdW-DF2 single point, with a search for lower electronic states, 3 runs (74 atoms): 566 to 767 s each on 16 vCPUs (AMD EPYC 9755).", "RPBE single point, with a search for lower electronic states, 3 runs (74 atoms): 538 to 569 s each on 16 vCPUs (AMD EPYC 9755).", "rev-vdW-DF2 single points on 3 structures in the DFT code, with a search for lower electronic states (74 atoms): 1,527 s on 16 vCPUs (Intel Xeon).", "RPBE single points on 3 structures in the DFT code, with a search for lower electronic states (74 atoms): 1,331 s on 16 vCPUs (Intel Xeon).", "r²SCAN+rVV10 force constants by finite differences in the DFT code, 9 runs (69 to 74 atoms): 745 to 3,537 s each on 16 vCPUs (AMD EPYC 9755, Intel Xeon).", "r²SCAN+rVV10 force constants by finite differences in the DFT code (5 atoms): 77 s on 8 vCPUs (AMD EPYC).", "search for paths from an adatom's other sides with the learned potential PET-MAD and D3(BJ) (74 atoms): 1,665 s on 16 vCPUs (AMD EPYC).", "rev-vdW-DF2 single points on 4 structures in the DFT code, with a search for lower electronic states (74 atoms): 2,575 s on 16 vCPUs (AMD EPYC 9755).", "RPBE single points on 4 structures in the DFT code, with a search for lower electronic states (74 atoms): 2,288 s on 16 vCPUs (AMD EPYC 9755).", "relaxations with a learned potential, and not DFT (74 atoms): 1 s on one shared H100.", "r²SCAN+rVV10 rough relaxation of a proposed saddle across its mode in the DFT code, with the learned potential PET-MAD choosing the steps, 6 runs (74 atoms): 202 to 441 s each on 16 vCPUs (AMD EPYC 9755).", "r²SCAN+rVV10 rough relaxation of a proposed minimum in the DFT code, with the learned potential PET-MAD choosing the steps, 6 runs (74 atoms): 183 to 387 s each on 16 vCPUs (AMD EPYC 9755)."]}